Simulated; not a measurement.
{"formula": "BaAg2GaSn", "space_group": "Imm2", "property": "surface energy and work function", "of": {"face": "(0 1 1)", "terminations": ["Ag, with Ag at 0.69 Å and Ga at 1.71 Å beneath it as cut", "Ba, with Sn at 1.09 Å beneath it as cut"]}, "method": {"name": "r²SCAN on a slab", "program": "dft", "known_error": "In our r²SCAN tests, work functions were 0.2 eV too low on average and up to 0.7 (37 faces of 16 crystals), and five elements' mean surface energies within 21% of measurement; compounds' are untested."}, "notes": ["The surface stress is rough: in our test on one face of a metal, it went from 0.8 to 1.9 N/m with the mesh and the thickness.", "The cut breaks 17.5 Ba–Ag (3.48 to 3.92 Å), 10.5 Ag–Sn (2.82 to 3.33 Å), 7.0 Ba–Ga (3.57 Å), 3.5 Ag–Ga (2.71 Å) and 3.5 Ba–Sn (3.75 Å) bonds per nm², for the two new faces together.", "The slab's two sides differ, so its energy and stress are their means, and any pair of numbers is in the order of the terminations.", "The slab is bare and stoichiometric. A learned potential (PET-OMat) chose its cut and starting positions, from which r²SCAN relaxed it, with its middle held. A reconstruction may have been missed, and no other thickness was tried.", "The values leave out spin–orbit coupling."], "values": {"mean_surface_energy_J_per_m2": 0.77, "work_function_eV": [3.92, 1.92], "mean_tensile_surface_stress_averaged_over_directions_N_per_m": 0.0, "outer_atoms_move_out_from_slab_middle_A": [{"Ag": -0.54}, {"Ba": -0.23}]}, "structure": {"cell": {"a": 4.615, "b": 4.773, "c": 11.417}, "sites": [["Ba", "2a", 0, 0, 0], ["Ag", "2a", 0, 0, 0.3845], ["Ag", "2b", 0, 0.5, 0.7279], ["Ga", "2a", 0, 0, 0.6155], ["Sn", "2b", 0, 0.5, 0.2532]], "relaxed_in": "r²SCAN", "starting_structure": "a calculated one from the Alexandria database", "slab": {"atoms": 20, "thickness_A": 17.6, "surface_cell": {"a": 4.62, "b": 6.6, "gamma": 69.5}}}, "ground_state": {"method": "r²SCAN", "program": "dft", "energy_above_hull_meV_per_atom": 34, "magnetic_order": "none"}, "notes_on_the_results": {"notes": ["Another cut of this face gives 0.79 J/m², as the mean of its two sides."]}, "run_times": {"this_property": ["The learned potential PET-OMat, first guess at the structure, which DFT may not use (5 atoms): 6 s on 4 vCPUs (AMD EPYC).", "The learned potential PET-OMat, screening and relaxations of candidate slabs, 3 runs (at most 112 atoms): from 48 s (1 face) to 2.7 min (12 faces) on 16 vCPUs (AMD EPYC), summing to 4.4 min.", "r²SCAN relaxation in a fixed cell, 6 runs (cell with vacuum): from 17 s (15 atoms, 64 k-points, 4 steps) to 3.6 min (40 atoms, 24 k-points, 6 steps) on 16 vCPUs, summing to 12 min.", "r²SCAN single point, 10 runs: from 18 s (5 atoms, 2,160 k-points) to 11 min (60 atoms, 45 k-points, cell with vacuum) on 16 vCPUs, summing to 20 min.", "r²SCAN single point, 2 runs (5 atoms): 82 s (12×12×12 k-mesh) and 5.3 min (1,863 k-points) on 4 vCPUs (Intel Xeon).", "Together these used 10 vCPU-hours.", "These runs were for 6 cuts of its faces together."]}}